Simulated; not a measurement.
{"formula": "NaSb", "space_group": "P2_1/c", "property": "relaxed structure and ground state", "method": {"name": "optB86b-vdW", "program": "VASP 6.6.1", "in_general": "The crystal is relaxed with density functional theory in VASP, a plane-wave PAW code, using optB86b-vdW, a nonlocal van der Waals functional, with spin. DFT starts from a learned potential's guess (PET-MAD or PET-OMat) where that lies near the starting structure, and from the starting structure too where the guess goes far. A few collinear magnetic orders are tried wherever a moment survives, and the relaxation keeps the starting symmetry unless such an order lowers it. All this is at 0 K, for perfectly ordered crystals, without zero-point energy, spin–orbit coupling or a Hubbard U. VASP gives the energies, forces and stresses, and our own optimiser moves the atoms and the cell, with the stress corrected for the finite cutoff."}, "values": {"volume_Å3_per_atom": 29.46, "density_g_per_cm3": 4.08, "formation_energy_eV_per_atom": -0.346, "band_gap_eV": 0.41, "least_direct_gap_eV": 0.61, "magnetic_order": "none"}, "structure": {"cell": {"a": 6.736, "b": 6.339, "c": 12.395, "beta": 117.03}, "sites": [["Na", "4e", 0.2306, 0.0965, 0.3266], ["Na", "4e", 0.2329, 0.6633, 0.5429], ["Sb", "4e", 0.287, 0.1619, 0.6027], ["Sb", "4e", 0.3057, 0.5948, 0.2991]], "relaxed_in": "optB86b-vdW", "starting_structure": "a measured one from the Crystallography Open Database", "before_relaxation": {"space_group": "P2_1/c", "cell": {"a": 6.8, "b": 6.34, "c": 12.48, "beta": 117.6}, "sites": [["Na", "4e", 0.2108, 0.1108, 0.3251], ["Na", "4e", 0.2179, 0.6725, 0.5409], ["Sb", "4e", 0.2932, 0.1599, 0.6051], ["Sb", "4e", 0.3076, 0.6006, 0.2954]]}}, "measured": ["Measured at an unlisted temperature: a = 6.800 Å, b = 6.340 Å, c = 12.480 Å and β = 117.60° (Wyckoff, Crystal Structures, volume 1, 1963; COD 9008950). The relaxed volume is 1.1% smaller. In the measured cell, the relaxed fractional coordinates put every atom within 0.16 Å of its measured place."], "notes_on_the_results": {"notes": ["Relaxed NaSb: space group P2_1/c, 16 atoms in the primitive cell, 29.46 Å³ per atom, 4.08 g/cm³", "Neighbours: Na1 has 6 Sb at 3.22 to 3.38 Å and 3 Na (1 at 3.56, 1 at 3.83 and 1 at 3.89 Å). Na2 has 6 Sb at 3.23 to 3.36 Å and 4 Na at 3.50 to 3.89 Å. Sb1 has 2 Sb at 2.88 and 2.89 Å (106° apart) and 6 Na at 3.23 to 3.38 Å. Sb2 has 2 Sb at 2.88 and 2.89 Å (109° apart) and 6 Na at 3.22 to 3.36 Å.", "DFT ends in this structure both from the starting structure and from a learned potential's guess.", "Formation energy: −0.346 eV per atom, from bcc Na (space group Im-3m) and rhombohedral Sb (space group R-3m).", "Magnetism: no moments survive from a start with parallel spins.", "Band gap (optB86b-vdW): 0.41 eV, indirect, from a point near k = (0.5, 0.4, 0) to a point near k = (0.3, 0.01, −0.05). The least direct gap is 0.61 eV, at a point near k = (0.5, 0.4, 0). Here k is in the reciprocal axes of the conventional cell."]}, "run_times": {"this_calculation": ["VASP, optB86b-vdW single point, 3 runs (16 atoms): from 73 s (12 k-points, spin-polarised, light settings) to 1.9 min (48 k-points) on 32 vCPUs (AMD EPYC), summing to 4.4 min.", "The learned potential PET-OMat, finite-difference Hessian to precondition DFT's relaxation, 2 runs (16 atoms): 11 to 12 s each on 4 vCPUs (AMD EPYC).", "VASP, optB86b-vdW relaxation, 2 runs (16 atoms): 5.0 min (12 k-points, 7 steps) and 5.6 min (24 k-points, 5 steps) on 32 vCPUs (AMD EPYC).", "VASP, optB86b-vdW single point with band energies (16 atoms, 48 k-points, bands at 247 k-points): 14 min on 32 vCPUs (AMD EPYC).", "Together these used 15 vCPU-hours."]}}